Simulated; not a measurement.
{"formula": "BeI2", "space_group": "Ibam", "property": "doping limits", "method": {"name": "r²SCAN+rVV10 supercells of the charged native defects, at one k-point, corrected for their size, and set against HSE06's band edges", "program": "VASP 6.6.1, with our DFT code for the band edges and the permittivity, and pydefect 0.10.1 for the correction", "known_error": "Where two crystals' limits differed by 0.75 eV or more, the one with the lower value had reached the higher measured carrier density in 26 of 26 p-type pairs, mostly against three oxides, and 36 of 47 n-type ones, and in wide gaps the limits can be too hopeful by 0.7 eV or more."}, "notes": ["The limits are from vacancies of Be and I; interstitial Be and I; the antisites I on Be and Be on I. Net charges are in brackets, with any spin. With its electrons paired, each is taken at its usual charges, or, if it has none, at growing charges of both signs, up to one that is too great for it, and beyond 4 only as far as its ions' full charges lead. Unpaired electrons are tried where one of those states has a level for them. A listed state needn't be the defect's stable one anywhere in the gap, and at a high charge may include carriers that the host traps beside it. The supercell has 48 atoms, and its images lie 12.0 Å apart. There, at one mean-value k-point, away from Γ, VASP relaxed 39 defect structures with PBEsol, and then, with r²SCAN+rVV10, each defect's best at each charge that it held. A relaxation stops, often at its first step in the second functional, once it is predicted to gain under 4 meV more in the first or 8 meV in the second, and that gain is counted. One that runs out of steps may have up to 50 meV left. The size correction (after Kumagai and Oba) uses a static permittivity of 4.0 to 6.1 by axis.", "A limit is the Fermi level at which the first of these native defects costs nothing, and says nothing of whether a dopant dissolves or is shallow. The growth may be as rich in I as the element is at 0 K, and isn't limited by the hot gas.", "The remaining notes are on the crystal's structure and ground state.", "A real form can lie above another if it is made at high pressure or temperature. DFT can also misrank two forms, as r²SCAN puts rutile above anatase, and hcp Co above bcc.", "The gap of a halide in r²SCAN+rVV10 is typically 25 to 35% too narrow, by our tests.", "With spin–orbit coupling a gap in r²SCAN+rVV10 is usually too narrow, so it needn't be nearer the real one than the gap without."], "caution": "Some of these results are doubtful; see the notes after them.", "structure": {"cell": {"a": 5.985, "b": 11.329, "c": 6.01}, "sites": [["Be", "4a", 0, 0, 0.25], ["I", "8j", 0.224, 0.1186, 0]], "relaxed_in": "r²SCAN+rVV10", "starting_structure": "a measured one from the Crystallography Open Database"}, "values": {"host_band_gap_eV": 4.78, "p_type_limit_above_valence_band_eV": null, "n_type_limit_below_conduction_band_eV": 1.4, "growth_for_these_limits": "the best for each doping"}, "ground_state": {"method": "r²SCAN+rVV10", "program": "our DFT code", "energy_above_hull_meV_per_atom": 13, "magnetic_order": "none"}, "notes_on_the_results": {"notes": ["Aligned by the mean electrostatic potential, HSE06's valence-band top lies 0.38 eV below r²SCAN+rVV10's, and its conduction-band bottom 0.19 eV above r²SCAN+rVV10's, whose gap is 4.21 eV with the supercell's settings. These values leave out spin–orbit coupling, which narrows the ground state's gap by 0.34 eV. The chemical potentials are bounded by the crystal's competing phases, calculated in our DFT code with r²SCAN+rVV10 at 0 K. Any lower form of its own formula is ignored.", "p-type limit: not settled, since the whole cell rearranged around one form of Be on I (3+), which might pin first. The structures that did settle put it at −0.08 eV or more, counted from the valence-band top into the gap. Only with the Fermi level at that value would interstitial Be (2+) cost nothing. This is with chemical potentials, counted from the elements at 0 K, of −1.91 eV for Be and 0.00 eV for I, in equilibrium with elemental I.", "In that growth, with the Fermi level at the valence-band top, the formation energies, in the order in which the donors would pin it, are 0.16 eV for interstitial Be (2+), 0.56 eV for interstitial I (+), 0.57 eV for the I vacancy (+), 1.68 eV for I on Be (2+, spin 1/2), 2.75 eV for Be on I (3+), 2.80 eV for I on Be (3+), 1.15 eV for I on Be (+, spin 1), 3.46 eV for Be on I (2+, spin 1/2), 3.18 eV for interstitial Be (+, spin 1/2) and 4.05 eV for Be on I (+). Where a defect costs more at a greater charge, by these energies it never takes that charge with the Fermi level in the gap. Interstitial Be (2+) has 4 I at 2.38 to 2.50 Å, and 2 Be atoms have moved 0.7 Å away from it.", "n-type limit: 1.40 eV, counted from the conduction-band bottom into the gap. With the Fermi level there, the Be vacancy (2−) costs nothing. This is in the growth that favours n-type doping most, with chemical potentials, counted from the elements at 0 K, of 0.00 eV for Be and −0.96 eV for I, in equilibrium with elemental Be.", "In that growth, with the Fermi level at the conduction-band bottom, the formation energies, in the order in which the acceptors would pin it, are −2.79 eV for the Be vacancy (2−), −1.14 eV for I on Be (3−), −0.20 eV for the Be vacancy (−, spin 1/2), −0.15 eV for I on Be (2−, spin 1/2), 0.61 eV for the I vacancy (−), 0.92 eV for I on Be (−) and 2.97 eV for Be on I (−). For interstitial I (−) there is only a rough estimate from PBEsol, by which it would pin the Fermi level later. Around the Be vacancy (2−), its 4 nearest I (at first 2.42 Å away) move about 0.2 Å outwards.", "HSE06 often falls short in a gap this wide. DD-RSH-CAM, a hybrid whose exact exchange follows the crystal's screening in r²SCAN, puts the band edges 5.9 eV apart, by our DFT code and without spin–orbit coupling. With its edges in place of HSE06's, the same defects would give an n-type limit of 1.86 eV. In our tests on four oxides and nitrides, published n-type limits lay within about 0.2 eV of DD-RSH-CAM's, and three p-type ones between the two hybrids'.", "Be on I (3−) and Be on I (2−) are left out, since each doesn't hold that charge here, and gives electrons to the conduction band or to distant atoms. Whether a defect holds a charge was tested only in PBEsol or r²SCAN, so a state that is left out might be held with the Fermi level between r²SCAN's band edge and HSE06's. A hole or an electron in a wide orbital that is made of a band's own states is taken to move with that band's edge from r²SCAN to HSE06. The formation energies above include that change, which is 0.76 eV for I on Be (3+) and 0.38 eV for I on Be (2+, spin 1/2).", "The remaining notes are on the crystal's structure and ground state.", "The crystal lies 13 meV per atom above another structure of this formula, a measured one (COD 1526855) in space group I4_1/acd."]}, "run_times": {"this_property": ["Our DFT code, r²SCAN single point, 2 runs (6 atoms): 6 s (48 k-points) and 10 s (200 k-points) on 4 vCPUs (AMD EPYC).", "Our DFT code, r²SCAN single point with band energies, 3 runs (6 atoms, 48 k-points): from 6 s (bands at 11 k-points) to 11 s (bands at 77 k-points) on 4 vCPUs (AMD EPYC), summing to 24 s.", "Our DFT code, HSE06 single point with band energies (6 atoms, 32 k-points, bands at 4 k-points): 47 s on 16 vCPUs (Intel Xeon).", "Our DFT code, r²SCAN single point with band energies (6 atoms, 5×5×5 k-mesh, bands at 4 k-points): 6 s on 4 vCPUs (Intel Xeon).", "Our DFT code, r²SCAN DFPT Γ-point phonons, permittivity and Born charges with their ground state (6 atoms, 48 k-points, further k-points of its own for the field's response): 17 s on 16 vCPUs (Intel Xeon).", "pydefect, finite-size charge corrections, 57 runs: 1 to 3 s each on 4 vCPUs, summing to 2.1 min.", "Our DFT code, r²SCAN DFPT permittivity and Born charges with their ground state (6 atoms, 48 k-points, further k-points of its own for the field's response): 19 s on 4 vCPUs (AMD EPYC).", "Our DFT code, RPA@r²SCAN dielectric matrix at one q-point with its ground state (6 atoms, 4 k-points, 850 empty bands, 150 eV screening cutoff): 13 s on 16 vCPUs (Intel Xeon).", "Our DFT code, DD-RSH-CAM single point (6 atoms, 32 k-points): 23 s on 16 vCPUs (Intel Xeon).", "Our DFT code, DD-RSH-CAM's screened stand-in single point with band energies (6 atoms, 32 k-points, bands at 4 k-points): 53 s on 16 vCPUs (Intel Xeon).", "Its runs, timed or not, include those on the perfect crystal, and any on an element, but not those behind its hull of competing phases."]}}